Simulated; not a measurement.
{"formula": "Ag2TiSnS4", "space_group": "Pmn2_1", "property": "lattice thermal conductivity", "of": {"temperature_K": 600}, "method": {"name": "the phonons' Boltzmann equation with three-phonon, four-phonon and isotope scattering, and wave-like tunnelling between branches, on forces from r²SCAN", "program": "The DFT code, phono3py 4.13 and FourPhonon 1.3, with our own scripts for the force constants", "known_error": "In our tests near 300 K, some in PBEsol, crystals that were too anharmonic for this method or had imaginary modes came out at 0.3 to 4 times the measured value."}, "notes": ["The crystal is taken as perfectly ordered, and any mixing of its elements on one kind of site, as in a solid solution, would usually lower the conductivity, and greatly if their masses differ widely.", "Wavevectors q are in the reciprocal axes of the conventional cell.", "The values leave out spin–orbit coupling.", "The remaining notes are on the crystal's structure and ground state.", "r²SCAN puts Cu's and Ag's filled d levels too high, so such a compound's gap is typically 0.6 to 1.1 eV too narrow, and can close."], "caution": "Some of these results are doubtful; see the notes after them.", "values": {"conductivity_W_per_m_K": null}, "structure": {"cell": {"a": 9.053, "b": 6.612, "c": 6.393}, "sites": [["Ag", "4b", 0.2527, 0.1995, 0], ["Ti", "2a", 0, 0.6622, 0.0112], ["Sn", "2a", 0, 0.2623, 0.4764], ["S", "2a", 0, 0.3382, 0.8866], ["S", "2a", 0, 0.6463, 0.3752], ["S", "4b", 0.2017, 0.8254, 0.8952]], "relaxed_in": "r²SCAN", "starting_structure": "a calculated one from the Alexandria database"}, "ground_state": {"method": "r²SCAN", "program": "dft", "energy_above_hull_meV_per_atom": 68, "magnetic_order": "none"}, "notes_on_the_results": {"notes": ["The conductivity isn't settled, since in displacements as large as thermal motion's at 600 K the cubic forces are 35.1% of the harmonic ones, and we trust force constants of the lattice at rest only up to 30%. The fitted force constants give no imaginary phonon.", "Its phonons' widths are on average 24.8% of their frequencies, counting none as over 100%, where we trust this perturbation theory only up to 8%. Without four-phonon scattering, whose calculated rates are unsure once they are so high, the mean width would be 15.1%. The solution itself came to 0.43 W/(m K), as a mean over directions. That and the figures below may be far off, and count as no values. In our tests, crystals that were too anharmonic mostly came out at 0.4 to 0.9 times their measured conductivities, but CuI at 4 times. The force constants were fitted to the forces in 86 randomly displaced supercells, with Born charges found by perturbation theory with r²SCAN.", "By direction, the solution came to 0.58 W/(m K) along a, 0.33 along b and 0.37 along c.", "The heat capacity is 1.70 MJ/(m³ K). In displacements as large as classical thermal motion's, the cubic forces are 35% of the harmonic ones. The strongest bonds set that figure, which says little of a loosely held atom. Over all the modes, most of which carry little heat, the phonons' widths are on average 24.8% of their frequencies, and would be 15.1% without four-phonon scattering. Four-phonon collisions make 38% of the scattering of those that carry the heat.", "Half of the heat is carried by phonons below 23 cm⁻¹, and nine tenths below 167, in a spectrum that reaches 451 and whose widest gap runs from 243 to 352. Half is carried by free paths of over 1.1 nm, in modes that hold 1.2% of the heat capacity. Half is carried by phonons that are faster than 1.4 km/s, and half by those that live longer than 1.1 ps. These medians follow whichever modes still carry the heat, so more scattering can raise them.", "By frequency, in steps of 25 cm⁻¹ from zero, the shares of the heat are 52, 9, 13, 3, 8, 5, 3, 2, 1 and 1%, with 5% above 250. By branch, counted from the lowest at each wavevector, the first 6 carry 18, 27, 10, 2, 1 and 1%, and the other 42 together 43%.", "These are the 8 modes with the largest shares of the heat on this mesh of 405 wavevectors, each with its number of equivalent wavevectors, its frequency, speed and lifetime, and their joint share: branch 2 at q = (0, 0, 1/9), ×2, 9 cm⁻¹, 1.4 km/s, 27 ps, 3.8%; branch 2 at q = (0, 1/9, 1/9), ×4, 13 cm⁻¹, 1.8 km/s, 9.2 ps, 3.6%; branch 2 at q = (0, 1/9, 0), ×2, 7 cm⁻¹, 1.3 km/s, 29 ps, 3.4%; branch 3 at q = (0, 0, 1/9), ×2, 20 cm⁻¹, 3.1 km/s, 4.5 ps, 3.2%; branch 2 at q = (1/5, 0, 0), ×2, 12 cm⁻¹, 1.6 km/s, 11 ps, 2.9%; branch 1 at q = (1/5, 0, 0), ×2, 11 cm⁻¹, 1.4 km/s, 13 ps, 2.8%; branch 3 at q = (0, 1/9, 0), ×2, 17 cm⁻¹, 2.9 km/s, 4.3 ps, 2.4%; branch 2 at q = (1/5, 1/9, 1/9), ×8, 16 cm⁻¹, 1.3 km/s, 5.2 ps, 2.4%. The modes nearest Γ also stand for the longer waves that the mesh misses, so their shares, and those of the lowest frequencies, depend on the mesh. The four-phonon rates are sampled at random, so the lifetime and share of a mode that is scattered mostly that way can be far off.", "It would be 21% higher without four-phonon scattering, the same with one isotope of each element, and the same by relaxation times. Tunnelling between modes gives 72% of it, or 0.31 W/(m K), which is left out of the shares of the heat above. Our own correction for the longest sound waves, which phono3py's mesh samples poorly, gives 4% of the conductivity. In grains of 100 nm, whose walls scatter every phonon, it is 0.42 W/(m K), or 98% as much. That includes 0.31 W/(m K) of tunnelling, which was calculated again with the walls' scattering added to the modes' widths. Of the heat in those grains, tunnelling aside, half is carried below 29 cm⁻¹ and nine tenths below 170, and the lowest three branches carry 51%. With tunnelling, the conductivity within such a grain is 0.57 W/(m K) along a, 0.32 along b and 0.36 along c. Tunnelling isn't calculated again for the mean values without four-phonon scattering and with one isotope of each element, but is held at 0.31 W/(m K).", "By the fitted force constants, the lowest optical mode at Γ is 27 cm⁻¹, moving the atoms mostly along a, with 75% of its kinetic energy on Ag and 21% on S; and the lowest mode of the waves that double the cell, at q = (1/2, 0, 1/2), is 16 cm⁻¹, with 52% of its kinetic energy on Sn, 26% on Ag and 18% on S. Under 40 cm⁻¹ the fit can be off by tens of cm⁻¹, and can hide a weak instability. A mode can be low because its atoms are heavy, so these shares needn't show which atom is held most loosely.", "At 600 K its phonons are strongly damped. Heat then also shifts their frequencies, which is left out, and can change the value by a third or more.", "A separate calculation of its harmonic spectrum, by frozen waves, found no imaginary mode at its own wavevectors."]}, "run_times": {"this_property": ["Drawing of randomly displaced supercells: 2 s on 4 vCPUs (AMD EPYC).", "r²SCAN single point, 90 runs: from 5 s (48 atoms, 6 k-points) to 73 s (80 atoms, 2×2×2 k-mesh) on 16 vCPUs, summing to 33 min.", "r²SCAN DFPT permittivity and Born charges with their ground state (16 atoms, 72 k-points, further k-points of its own for the field's response): 26 s on 16 vCPUs (AMD EPYC).", "phono3py and FourPhonon, phonon Boltzmann transport with three-phonon scattering and randomly sampled four-phonon processes, after a fit of force constants to given forces (16 atoms, 405 three-phonon q-points): 3.5 min on 16 vCPUs (Intel Xeon).", "Together these used 9.7 vCPU-hours."]}}